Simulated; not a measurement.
{"formula": "Sr2IrSi3", "space_group": "Fmmm", "property": "orbital make-up of the electronic states", "method": {"name": "r²SCAN, with Löwdin's projections of the states", "program": "our DFT code", "known_error": "In our tests on 61 crystals, our DFT code and VASP agreed within 0.05 eV on a centre and 1 point on a share nine times in ten, but another choice of orbitals often changes a share by 10 to 60% of itself, and typically moves a centre by 0.1 eV, or by 0.3 for an early metal's d and 0.7 for a metal's p."}, "notes": ["Our DFT code projects the states on free atoms' orbitals, made orthogonal by Löwdin's method, and our own script averages over energy, so counts and shares are approximate.", "A shell's centre is the mean energy of the middle 80% of its filled states, over all its element's atoms, and its marks are the means around their 10% and 90% points. Its count includes its share of the bonds, so a formally empty shell has one too.", "Energies are from the Fermi level, and states are counted down to −12 eV, or −17 for Si 3p. A shell may have gaps between its marks, so its centre is a mean and needn't be a level. Weight in a distant band can pull a mark far out, and the centre too.", "Densities of states are of both spins, and are converged to about 5%, except beside narrow peaks and in dips. Those at the Fermi level are averaged over about 0.1 eV, so beside a steep edge they take in its tail.", "The rest of the states lies in shells that aren't named, such as most elements' outer s, or in no orbital, as between the atoms. Most metals' empty p shells aren't projected on, so their neighbours' counts and shares take in part of that weight.", "The empty d shell of Sr is projected on for the shares, and not for the counts.", "The d shell of Sr is wide enough to take in part of the neighbours' states, so its weight at the Fermi level can be too high.", "These states are calculated without spin–orbit coupling, which would split Ir 5d."], "values": {"filled_shells": {"Ir 5d": {"electrons_per_atom": 8.4, "centre_eV": -2.46, "lower_mark_eV": -4.5, "upper_mark_eV": -0.8}, "Si 3p": {"electrons_per_atom": 3.2, "centre_eV": -2.87, "lower_mark_eV": -6.4, "upper_mark_eV": -0.5}}, "states_at_the_fermi_level_per_eV_per_atom": 0.38, "mean_states_per_eV_per_atom_in_ranges_from_the_fermi_level": {"−1.5 to 0 eV": 0.61, "−0.3 to 0 eV": 0.47, "0 to 0.3 eV": 0.44, "0 to 1.5 eV": 0.35}, "shares_at_the_fermi_level_percent": {"Si 3p": 44, "Ir 5d": 24, "Sr 4d": 20, "the rest": 12}, "states_at_the_fermi_level_per_eV_per_atom_of_its_element": {"Sr 4d": 0.22, "Ir 5d": 0.56, "Si 3p": 0.34}}, "structure": {"cell": {"a": 8.251, "b": 9.47, "c": 14.265}, "sites": [["Sr", "8f", 0.25, 0.25, 0.25], ["Sr", "8h", 0, 0.2453, 0], ["Ir", "8i", 0, 0, 0.1661], ["Si", "8i", 0, 0, 0.3286], ["Si", "16n", 0.2442, 0, 0.0855]], "relaxed_in": "r²SCAN", "starting_structure": "a calculated one from the Alexandria database"}, "ground_state": {"method": "r²SCAN", "program": "our DFT code", "energy_above_hull_meV_per_atom": 54, "magnetic_order": "none"}, "notes_on_the_results": {"notes": ["Within 1.5 eV of the Fermi level the density of states, per eV and atom and averaged over about 0.1 eV, is highest (0.84) at −0.75 eV. It stays above half of that from −2.08 to −0.12 eV, which reaches beyond those 1.5 eV. Within 1.5 eV of the Fermi level it is lowest (0.17) at +0.90 eV."]}, "run_times": {"this_property": ["Our DFT code, r²SCAN single point with density of states, 2 runs (12 atoms, 6×6×6 k-mesh, 12×12×12 k-mesh for the density of states): 30 to 37 s each on 16 vCPUs (AMD EPYC).", "Of these, the runs added for the analysis of the shells (methods run: r²SCAN) used 9.9 vCPU-minutes.", "Of these, the runs added for the analysis of the Fermi level (methods run: r²SCAN) used 8.0 vCPU-minutes.", "A calculation may also rest on runs that weren't added for it."]}}